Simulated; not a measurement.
{"formula": "ScHf", "space_group": "R-3m", "property": "magnetic ground state among collinear orders", "method": {"name": "r²SCAN", "program": "dft", "known_error": "On metals with no moment on V to Ni or in an f shell in our tests, it told rightly whether a magnet has a net moment or is an antiferromagnet in 4 of 7, gave moments to 7 of 18 that have no magnetic order, and made weak magnets' moments several times too large. Its competing phases and elements may have used any of our builds. Put on one zero, their energies agreed within 0.13 meV per atom in nine of ten, but about one magnetic run in fifty ended in another state."}, "notes": ["The moments are spins alone, and a site's is that within a sphere whose radius is about 0.4 of its atom's shortest bond.", "The values with spin–orbit coupling rest on a further run, with no atom moved and the spins started along c. All the others leave it out.", "r²SCAN can give a metal moments that are too large, or that the real one lacks, and can choose the wrong order."], "caution": "Some of these results are doubtful; see the notes after them.", "values": {"magnetic_order": "antiferromagnetic", "kind_of_order_is_decided_in_this_method": true, "net_moment_μB_per_formula_unit": 0.0, "site_moments_μB": {"Sc": [0.42, -0.42], "Hf": [0.07, -0.07]}, "with_spin_orbit": {"sizes_of_spin_moments_μB": {"Sc": 0.4}}, "without_it_on_the_same_k_points": {"sizes_of_spin_moments_μB": {"Sc": 0.41}}, "list_of_orders": [{"order": "the ground state's order (spins opposed in none of the Sc–Sc pairs at 3.22 Å, none at 3.31 Å and all at 7.76 Å)", "energy_meV_per_magnetic_atom": -3.8}, {"order": "spins opposed in none of the Sc–Sc pairs at 3.22 Å, all at 3.31 Å and all at 7.76 Å", "energy_meV_per_magnetic_atom": -1.5}, {"order": "parallel spins", "energy_meV_per_magnetic_atom": 0}, {"order": "spins opposed in none of the Sc–Sc pairs at 3.22 Å, all at 3.31 Å and none at 7.76 Å", "energy_meV_per_magnetic_atom": 3.2}]}, "structure": {"cell": {"a": 3.217, "c": 31.491}, "sites": [["Sc", "6c", 0, 0, 0.1232], ["Hf", "6c", 0, 0, 0.2941]], "relaxed_in": "r²SCAN", "starting_structure": "a calculated one from the Alexandria database"}, "ground_state": {"method": "r²SCAN", "program": "dft", "energy_above_hull_meV_per_atom": 53}, "notes_on_the_results": {"notes": ["By their coarse meshes of k-points, the list's energies can be several meV off.", "Another structure of this formula, one from the Materials Project in space group P-6m2, lies 14 meV per atom below the crystal.", "Spins are parallel out to 7.24 Å, and opposed in all of the Sc–Sc pairs at 7.76 Å and in none at 7.92 Å. The spins form (001) layers 2.7 to 7.8 Å apart, two up and two down.", "This is the lowest state found from ten collinear starts. The list's distances and energies, per Sc, are from rougher runs with fewer k-points, on the structure relaxed from parallel spins. With the full k-points, and relaxed only where that promised a gain, this state lies 4.8 meV per Sc below parallel spins. Relaxing this order promised next to no gain, so its structure is the one to which the parallel start relaxed. The list leaves out further states, from +15.5 up."]}}